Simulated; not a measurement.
{"formula": "Cd", "space_group": "P6_3/mmc", "property": "sound speeds, the Debye temperature, and rough estimates of the thermal conductivity", "method": {"name": "Christoffel's equation for sound, starting from the crystal as relaxed in MS2", "program": "VASP 6.6.1", "run_in": "MS2", "by_quantity": ["Debye temperature, longitudinal speed of sound, transverse speed of sound: MS2, from the elastic constants"], "in_general": "The elastic constants, from strained cells in the ground state's own method, give the speeds and the Debye temperature. Cahill's model gives the conductivity of a glass, and Slack's formula a rough one for the crystal, with no scattering calculated and the anharmonicity guessed from Poisson's ratio. In our test on 51 measured crystals, with r²SCAN's elastic constants, Slack's was typically off by a factor of 2.6, either way. The ground state's own program gives the stresses. Our own scripts fit the elastic constants to them, and apply the published formulas."}, "values": {"longitudinal_sound_speed_of_a_polycrystal_in_km/s": 3.3, "shear_sound_speed_of_a_polycrystal_in_km/s": 1.79, "Debye_mean_of_the_sound_speeds_in_km/s": 1.93, "highest_sound_speed_in_any_direction_in_km/s": 3.97, "lowest_sound_speed_in_any_direction_in_km/s": 1.54, "acoustic_impedance_of_a_polycrystal_in_MRayl": 29.5, "Debye_temperature_from_the_elastic_constants_in_K": 208, "least_lattice_thermal_conductivity_at_300_K_by_Cahill's_model_in_W/(m_K)": 0.49, "lattice_thermal_conductivity_at_300_K_by_Slack's_formula_in_W/(m_K)": null}, "structure": {"cell": {"a": 2.945, "c": 5.567}, "sites": [["Cd", "2c", "1/3", "2/3", 0.25]], "relaxed_in": "MS2", "starting_structure": "a measured one from the Crystallography Open Database"}, "notes_on_the_results": {"notes": ["Sound, from the elastic constants by VASP's MS2: in a polycrystal 3.30 km/s lengthwise and 1.79 in shear, from a bulk modulus of 59.3 GPa, a shear modulus of 28.6 GPa and a density of 8.93 g/cm³. Its acoustic impedance is 29.5 MRayl.", "The three waves' speeds in km/s are 3.97, 2.25 and 1.54 along a; 2.48, 1.54 and 1.54 along c. Over all directions they range from 1.54 to 3.97.", "Debye temperature: 208 K, from a mean speed of 1.93 km/s, which is over the single crystal's directions and weights the slowest waves most.", "Cahill's model gives 0.49 W/(m K) at 300 K for the conductivity that its lattice would have as a glass, which is roughly the least that it could have.", "In MS2 it is a metal, whose electrons carry and scatter heat, so Slack's estimate is left out."]}, "run_times": {"this_calculation": ["The learned potential PET-OMat, finite-difference Hessian to precondition DFT's relaxation, 4 runs (2 atoms): 1 to 8 s each on 4 vCPUs (Intel Xeon), summing to 18 s.", "VASP, MS2 relaxation in a fixed cell for the elastic constants, 2 runs (2 atoms, 11,760 k-points, 1 step): 64 to 67 s each on 16 vCPUs (AMD EPYC).", "VASP, MS2 relaxation in a fixed cell for the elastic constants, 2 runs (2 atoms, 11,760 k-points, 3 steps): 8.2 to 9.2 min each on 32 vCPUs (Intel Xeon).", "Together these used 9.9 vCPU-hours."]}}